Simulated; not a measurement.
{"formula": "La2MnPt3Sb4", "space_group": "P-4m2", "property": "magnetic ground state among collinear orders", "method": {"name": "r²SCAN", "program": "dft", "known_error": "On metals of V to Ni other than oxides and halides in our tests, it told rightly whether a magnet has a net moment or is an antiferromagnet in 82 of 96, made strong magnets' net moments 14% too large on average, and gave moments to 13 of 22 that have no magnetic order. Its competing phases and elements may have used any of our builds. Put on one zero, their energies agreed within 0.13 meV per atom in nine of ten, but about one magnetic run in fifty ended in another state."}, "notes": ["The moments are spins alone, and a site's is that within a sphere whose radius is about 0.4 of its atom's shortest bond.", "The values with spin–orbit coupling rest on a further run, with no atom moved and the spins started along c. All the others leave it out.", "Plain r²SCAN's moments in the antiferromagnetic metals that we tested were about right where the measured ones are large, but 1 to 2 μB too high where those are about 2 μB or less. Plain r²SCAN also gives moments, small or large, to many metals that have no magnetic order."], "caution": "Some of these results are doubtful; see the notes after them.", "values": {"magnetic_order": "antiferromagnetic", "kind_of_order_is_decided_in_this_method": true, "net_moment_μB_per_formula_unit": 0.0, "site_moments_μB": {"Mn": [3.92, -3.92]}, "with_spin_orbit": {"sizes_of_spin_moments_μB": {"Mn": 3.92}}, "without_it_on_the_same_k_points": {"sizes_of_spin_moments_μB": {"Mn": 3.92}}, "list_of_orders": [{"order": "the ground state's order (spins opposed in all of the Mn–Mn pairs at 4.65 Å and all at 10.73 Å)", "energy_meV_per_magnetic_atom": -22}, {"order": "spins opposed in all of the Mn–Mn pairs at 4.65 Å and half at 10.73 Å", "energy_meV_per_magnetic_atom": -22}, {"order": "spins opposed in all of the Mn–Mn pairs at 4.65 Å and none at 10.73 Å", "energy_meV_per_magnetic_atom": -17.9}, {"order": "spins opposed in none of the Mn–Mn pairs at 4.65 Å and all at 10.73 Å", "energy_meV_per_magnetic_atom": -8.6}, {"order": "parallel spins", "energy_meV_per_magnetic_atom": 0}]}, "structure": {"cell": {"a": 4.624, "c": 10.834}, "sites": [["La", "2g", 0, 0.5, 0.2468], ["Mn", "1a", 0, 0, 0], ["Pt", "1b", 0.5, 0.5, 0], ["Pt", "2g", 0, 0.5, 0.6257], ["Sb", "1c", 0.5, 0.5, 0.5], ["Sb", "1d", 0, 0, 0.5], ["Sb", "2g", 0, 0.5, 0.8679]], "relaxed_in": "r²SCAN", "starting_structure": "a calculated one from the Alexandria database"}, "ground_state": {"method": "r²SCAN", "program": "dft", "energy_above_hull_meV_per_atom": 119}, "notes_on_the_results": {"notes": ["By their coarse meshes of k-points, the list's energies can be several meV off.", "Spins are opposed in all of the Mn–Mn pairs at 4.62 Å and in none at 6.54 Å. The spins form alternating (111) layers, 3.1 Å apart.", "This is the lowest state found from seven collinear starts. The list's distances and energies, per Mn, are from rougher runs with fewer k-points, on the structure relaxed from parallel spins. With the two compared states relaxed and with the full k-points, this state lies 22 meV per Mn below parallel spins. The list leaves out further states, from −4.0 up."]}}